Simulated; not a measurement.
{"formula": "Fe2Rh6Ir", "space_group": "C2/m", "property": "relaxed structure and formation energy", "method": {"name": "r²SCAN", "program": "dft", "known_error": "On magnetic metals in our tests, it missed measured formation enthalpies by 0.08 eV per atom and volumes by 2% on average. Its competing phases and elements may have used any of our builds. Put on one zero, their energies agreed within 0.13 meV per atom in nine of ten, but about one magnetic run in fifty ended in another state."}, "notes": ["A learned potential took the relaxation's first steps, and DFT finished it. No distortion of lower symmetry was looked for, except any that an order of spins or orbitals brings, so the crystal may be unstable against one.", "The values with spin–orbit coupling rest on a further run, with no atom moved and the spins started along c. All the others leave it out.", "The hull is built from a list of measured and predicted phases of these elements, in the same method. Most of those were relaxed by a learned potential and then loosely by DFT, which in a few left the potential's cell as it was.", "In our tests the cohesive energies of 22 transition metals missed by 0.4 eV per atom on average, and a compound carries its elements' errors in proportion.", "The states at the Fermi level are averaged over about 0.1 eV.", "A label such as Rh1 counts that element's sites, in the structure's order.", "The formation energy is relative to ferromagnetic bcc Fe, fcc Rh and fcc Ir.", "Our list of phases has no other structure of this formula, so none was compared.", "r²SCAN puts the magnetic metals Cr, Fe and Co too low in energy beside many of their compounds, so one that has been made can seem unstable, most of all where that element is among its competing phases. In our tests, the formation energies of CoSb, Co₂P, Zr₂Co, HfCo₂, FeGe, FeSi and Cr₃Si lay about 0.1 to 0.2 eV per atom above measured ones, but those of Pt's alloys with Cr or Fe (CrPt₃, FePt, FePt₃ and Fe₃Pt) lay about as far below.", "r²SCAN can give a metal moments that are too large, or that the real one lacks, and can choose the wrong order."], "values": {"formation_energy_eV_per_atom": -0.049, "energy_above_hull_meV_per_atom": 73, "cohesive_energy_eV_per_atom": 5.5, "band_gap_eV": 0.0, "states_at_fermi_level_per_eV_per_atom": 1.05, "unenhanced_sommerfeld_coefficient_mJ_per_K2_per_mol_of_atoms": 2.47, "density_g_per_cm3": 12.54, "volume_Å3_per_atom": 13.56, "magnetic_order": "antiferromagnetic", "kind_of_order_is_decided_in_this_method": true, "net_moment_μB_per_formula_unit": 0.0, "formation_energy_with_spin_orbit_eV_per_atom": -0.052, "band_gap_with_spin_orbit_eV": 0.0, "states_at_fermi_level_with_spin_orbit_per_eV_per_atom": 1.05, "dimensions_of_bonding": 3, "is_polar": false, "nearest_neighbours_Å": {"Fe–Rh": 2.63, "Rh–Ir": 2.69}, "neighbours": {"Fe": "10 Rh at 2.63 to 2.71 Å and 2 Fe at 2.70 Å [anticuboctahedron]", "Rh1": "3 Fe (2 at 2.63 and 1 at 2.69 Å), 8 Rh at 2.63 to 2.73 Å and 1 Ir at 2.70 Å [anticuboctahedron]", "Rh2": "3 Fe (2 at 2.66 and 1 at 2.71 Å), 7 Rh (3 at 2.67, 2 at 2.68 and 2 at 2.70 Å) and 2 Ir at 2.69 Å [cuboctahedron]", "Rh3": "4 Fe (2 at 2.63 and 2 at 2.69 Å), 6 Rh at 2.63 to 2.73 Å and 2 Ir at 2.69 Å [anticuboctahedron]", "Ir": "10 Rh (8 at 2.69 and 2 at 2.70 Å) and 2 Ir at 2.70 Å [cuboctahedron]"}, "shortest_distances_of_other_pairs_Å": {"Fe–Ir": 3.79}, "lowest_mixture_of_other_formulas": [{"formula": "FeRh6Ir", "space_group": "Fm-3m", "share_of_atoms": 0.691, "formation_energy_eV_per_atom": -0.083, "structure_is_by_analogy": true}, {"formula": "FeRh", "space_group": "Pm-3m", "share_of_atoms": 0.272, "formation_energy_eV_per_atom": -0.235, "structure_is_from": "the Materials Project"}, {"formula": "RhIr2", "space_group": "Immm", "share_of_atoms": 0.037, "formation_energy_eV_per_atom": -0.027, "structure_is_from": "Alexandria"}], "energy_above_that_mixture_meV_per_atom": 73}, "structure": {"cell": {"a": 13.905, "b": 2.697, "c": 7.204, "beta": 115.38}, "sites": [["Fe", "4i", 0.1471, 0, 0.6632], ["Rh", "4i", 0.19, 0, 0.3332], ["Rh", "4i", 0.3339, 0, 0.0052], ["Rh", "4i", 0.48, 0, 0.6629], ["Ir", "2a", 0, 0, 0]], "relaxed_in": "r²SCAN", "before_relaxation": {"source": "a calculated one from the Alexandria database", "space_group": "C2/m", "cell": {"a": 14.008, "b": 2.718, "c": 7.235, "beta": 115.44}, "sites": [["Fe", "4i", 0.1479, 0, 0.6633], ["Rh", "4i", 0.1894, 0, 0.3343], ["Rh", "4i", 0.3331, 0, 0.0051], ["Rh", "4i", 0.4805, 0, 0.6625], ["Ir", "2a", 0, 0, 0]]}}, "run_times": {"relaxation_and_ground_state": ["The learned potential PET-OMat, first guess at the structure, which DFT may not use (9 atoms): 8 s on 4 vCPUs (Intel Xeon).", "r²SCAN single point, 2 runs (9 atoms): 13 s (300 k-points, light settings) and 15 s (80 k-points, spin-polarised) on 4 vCPUs (AMD EPYC).", "r²SCAN single point, 20 runs (spin-polarised): from 8 s (9 atoms, 300 k-points, light settings) to 67 s (36 atoms, 96 k-points, light settings) on 16 vCPUs, summing to 8.2 min.", "r²SCAN relaxation, 5 runs (spin-polarised): from 18 s (9 atoms, 320 k-points, 5 steps) to 2.2 min (18 atoms, 432 k-points, 3 steps) on 16 vCPUs, summing to 4.3 min.", "r²SCAN single point with band energies (18 atoms, 432 k-points, bands at 261 k-points, spin-polarised): 98 s on 16 vCPUs (AMD EPYC).", "r²SCAN single point with density of states (18 atoms, 90 k-points, 720-point k-mesh for the density of states, spin-polarised): 54 s on 16 vCPUs (AMD EPYC).", "r²SCAN+SOC single point with density of states (18 atoms, 90 k-points, 720-point k-mesh for the density of states): 2.7 min on 16 vCPUs (AMD EPYC).", "Together these used 4.8 vCPU-hours."]}}